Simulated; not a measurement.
{"formula": "GeSb4S7", "space_group": "P2_1/m", "property": "point defect", "of": {"defect": "Ge on Sb's site", "site": ["Sb", "2e", 0.8479, 0.25, 0.4515]}, "method": {"name": "HSE06 supercell at one k-point, with the atoms held where r²SCAN+rVV10 left them after a search in PBEsol, and corrected for its size", "program": "VASP 6.6.1, with our DFT code for the band gap and the permittivities, and pydefect 0.10.1 for the correction", "known_error": "This sort of defect wasn't checked systematically, but donors' levels deeper than 0.1 eV were 0.3 eV from measured ones on average, and anion vacancies' 0.5 eV."}, "notes": ["Only the nearest neighbours are listed, so longer bonds may be left out.", "The remaining notes are on the crystal's structure and ground state.", "The gap in r²SCAN+rVV10 is typically 20 to 30% too narrow, by our tests."], "caution": "Some of these results are doubtful; see the notes after them.", "values": {"host_band_gap_eV": 1.63, "stable_charges": [1, -1], "further_charges_may_be_stable": true, "transition_levels": [{"charges": "+1/-1", "above_valence_band_eV": 0.24, "below_conduction_band_eV": 1.39}]}, "structure": {"cell": {"a": 11.343, "b": 3.814, "c": 13.97, "beta": 104.97}, "sites": [["Ge", "2e", 0.1377, 0.25, 0.2924], ["Sb", "2e", 0.4245, 0.25, 0.8759], ["Sb", "2e", 0.555, 0.25, 0.613], ["Sb", "2e", 0.8378, 0.25, 0.0272], ["Sb", "2e", 0.8479, 0.25, 0.4515], ["S", "2e", 0.0099, 0.25, 0.6088], ["S", "2e", 0.026, 0.25, 0.8923], ["S", "2e", 0.261, 0.25, 0.4617], ["S", "2e", 0.3926, 0.25, 0.0434], ["S", "2e", 0.5409, 0.25, 0.3172], ["S", "2e", 0.7386, 0.25, 0.7524], ["S", "2e", 0.7467, 0.25, 0.1744]], "relaxed_in": "r²SCAN+rVV10", "starting_structure": "a guess, made by putting other elements into another crystal's structure, and relaxing or resizing it with learned potentials"}, "ground_state": {"method": "r²SCAN+rVV10", "program": "our DFT code", "energy_above_hull_meV_per_atom": 25, "magnetic_order": "none"}, "notes_on_the_results": {"notes": ["Charges from +1 to −1 were calculated, in a supercell of 72 atoms whose images lie 11.3 Å apart. There, at one mean-value k-point, away from Γ, VASP relaxed ten defect structures with PBEsol, and then, with r²SCAN+rVV10, the best at each charge that the defect held. A relaxation stops, often at its first step in the second functional, once it is predicted to gain under 4 meV more in the first or 8 meV in the second, and that gain is counted. One that runs out of steps may have up to 50 meV left. The size correction (after Kumagai and Oba) uses a static permittivity of 11 to 90 by axis. Of three sites it is on the one that is lowest at a charge of −1, by 0.22 and 0.24 eV in PBEsol. Its other charges were started only there, and on another site its levels may differ. Of the four sites that Sb has, only three were calculated.", "VASP then ran HSE06 on two of the defect's structures and on the perfect cell, with the atoms held. Those are the states that were stable in r²SCAN or might become so, and the hybrid hasn't tested any other charge. The valence-band top is the perfect cell's highest level, moved by r²SCAN's step from its k-point to the true top, and the gap of 1.6 eV is HSE06's by our DFT code. These values leave out spin–orbit coupling, which narrows the ground state's gap by 0.03 eV.", "As the Fermi level rises through the gap, the defect's charge seems to go from +1 to −1. (+1/−1) lies 0.24 eV above the valence-band top and 1.39 eV below the conduction-band bottom. It takes more than one electron at once (negative U), and there the charge 0 lies 0.23 eV higher by a hydrogen-like estimate.", "Counting from the valence-band top, the study from r²SCAN+rVV10's energies, in the same gap, has (+1/−1) at 0.13 eV.", "At a charge of −1, it has 5 S at 2.41 to 2.78 Å, where Sb had 5 S at 2.47 to 2.77 Å. At a charge of +1, it has 3 S at 2.41 to 2.52 Å, where Sb had 5 S at 2.47 to 2.77 Å (of which 2 S are now 2.96 to 3.31 Å away), and lies 0.6 Å off the site, and one S atom has moved 0.9 Å towards the defect's site, and two S have formed a bond of 2.08 Å.", "The study in r²SCAN has these doubts, which the hybrid hasn't tested. A separate search, for the crystal's doping limits, found this defect lower, with a formation energy at the valence-band top of 0.20 eV at a charge of +1, though perhaps on another site. So a stable charge or a level may be missing or wrong here.", "The remaining notes are on the crystal's structure and ground state.", "Learned potentials relaxed some other structures of this formula and put them higher, and DFT didn't calculate them, so one may still be lower."]}, "run_times": {"this_property": ["Our DFT code, r²SCAN single point (24 atoms, 18 k-points): 16 s on 4 vCPUs (AMD EPYC).", "Our DFT code, r²SCAN single point (24 atoms, 72 k-points): 10 s on 16 vCPUs (AMD EPYC).", "Our DFT code, r²SCAN single point with band energies, 3 runs (24 atoms): from 12 s (42 k-points, bands at 4 k-points) to 15 s (18 k-points, bands at 26 k-points) on 16 vCPUs (AMD EPYC), summing to 42 s.", "Our DFT code, HSE06 single point with band energies (24 atoms, 30 k-points, bands at 4 k-points): 5.1 min on 32 vCPUs (AMD EPYC).", "Our DFT code, r²SCAN DFPT Γ-point phonons, permittivity and Born charges with their ground state (24 atoms, 42 k-points, further k-points of its own for the field's response): 3.6 min on 16 vCPUs (AMD EPYC).", "Our DFT code, r²SCAN DFPT Γ-point phonons with their ground state (24 atoms, 160 k-points): 11 min on 16 vCPUs (AMD EPYC).", "pydefect, finite-size charge corrections, 11 runs: 2 to 4 s each on 4 vCPUs (Intel Xeon), summing to 31 s.", "Its runs, timed or not, include those on the perfect crystal, and the semilocal search for the defect's structures."]}}